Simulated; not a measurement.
{"formula": "Cu2CoSnS4", "space_group": "I-42m", "property": "relaxed structure and ground state", "method": {"name": "r²SCAN", "program": "ABINIT 10.8.3", "in_general": "The crystal is relaxed with density functional theory in ABINIT, a plane-wave PAW code, using r²SCAN, a meta-GGA functional, with spin. DFT starts from a learned potential's guess (PET-MAD or PET-OMat) where that lies near the starting structure, and from the starting structure too where the guess goes far. A few collinear magnetic orders are tried wherever a moment survives, and the relaxation keeps the starting symmetry unless such an order lowers it. All this is at 0 K, for perfectly ordered crystals, without zero-point energy, spin–orbit coupling, a Hubbard U or long-range dispersion forces. ABINIT's PAW files are the JTH set, which was made with PBE."}, "structure": {"cell": {"a": 5.388, "c": 10.71}, "sites": [["Cu", "4d", 0, 0.5, 0.25], ["Co", "2a", 0, 0, 0], ["Sn", "2b", 0, 0, 0.5], ["S", "8i", 0.2369, 0.2369, 0.1314]], "relaxed_in": "r²SCAN", "starting_structure": "a measured one from the Crystallography Open Database", "before_relaxation": {"space_group": "I-42m", "cell": {"a": 5.396, "c": 10.789}, "sites": [["Cu", "4d", 0, 0.5, 0.25], ["Co", "2a", 0, 0, 0], ["Sn", "2b", 0, 0, 0.5], ["S", "8i", 0.2421, 0.2421, 0.1332]]}}, "values": {"volume_Å3_per_atom": 19.44, "density_g_per_cm3": 4.62, "formation_energy_eV_per_atom": -0.469, "band_gap_eV": 0.66, "least_direct_gap_eV": 0.74, "magnetic_order": "antiferromagnetic", "net_spin_moment_μB_per_formula_unit": 0.0, "largest_atomic_spin_moment_μB": 2.25}, "measured": ["Measured at an unlisted temperature: a = 5.396 Å and c = 10.789 Å (Gulay et al., Journal of Alloys and Compounds 377, 306, 2004; COD 1533607). The relaxed volume is 1.0% smaller. In the measured cell, the relaxed fractional coordinates put every atom within 0.05 Å of its measured place."], "notes_on_the_results": {"notes": ["Relaxed Cu₂CoSnS₄: space group I-42m, 8 atoms in the primitive cell, 19.44 Å³ per atom, 4.62 g/cm³", "Neighbours: Cu has 4 S at 2.29 Å [CuS₄ tetrahedron]. Co has 4 S at 2.29 Å [CoS₄ tetrahedron, angles 104 to 112°]. Sn has 4 S at 2.45 Å [SnS₄ tetrahedron]. S has 1 Co at 2.29 Å, 2 Cu at 2.29 Å and 1 Sn at 2.45 Å. The shortest Cu–Co distance is 3.80 Å, Cu–Sn 3.80 Å, Cu–Cu 3.81 Å and Co–Sn 3.81 Å.", "Formation energy: −0.469 eV per atom, from fcc Cu (space group Fm-3m), ferromagnetic fcc Co (space group Fm-3m, lower in r²SCAN than its usual form), grey Sn (space group Fd-3m) and orthorhombic S₈ (space group Fddd).", "Magnetism: antiferromagnetic, with no net moment. Spins are opposed in half of the Co–Co pairs at 5.39 Å and in half at 6.57 Å. The spins form alternating (101) layers, 4.8 Å apart. The moments within atomic spheres, whose radii are about 0.4 of each atom's shortest bond and so grow with it, are Cu ±0.04, Co ±2.25, S ±0.05 μB.", "This is the lowest state found from six collinear starts. On the structure relaxed from parallel spins, rougher runs with fewer k-points give the states these energies in meV per Co, by the share of Co–Co pairs that are opposed: this order (half at 5.39 Å and half at 6.57 Å), −47; none at 5.39 Å and all at 6.57 Å, −36; none at 5.39 Å and half at 6.57 Å, −22; parallel, 0. With the full k-points, and relaxed only where that promised a gain, this state lies 28 meV per Co below parallel spins. Relaxing this order promised next to no gain, so its structure is the one to which the parallel start relaxed. The list leaves out further states, from +1262 up.", "Band gap (r²SCAN): 0.66 eV, indirect. The least direct gap is 0.74 eV. That is in the zone of the magnetic cell, which is twice as large as the crystal's primitive cell and folds its bands."]}, "run_times": {"this_calculation": ["ABINIT, r²SCAN single point, 15 runs: from 1.7 min (8 atoms, 75 k-points, light settings) to 3.3 h (32 atoms, 18 k-points, spin-polarised, light settings) on 16 vCPUs, summing to 11 h.", "The learned potential PET-OMat, finite-difference Hessian to precondition DFT's relaxation (8 atoms): 10 s on 4 vCPUs (AMD EPYC).", "ABINIT, r²SCAN relaxation (8 atoms, 75 k-points, spin-polarised, 7 steps): 22 min on 16 vCPUs (Intel Xeon).", "ABINIT, r²SCAN single point with band energies (16 atoms, 64 k-points, bands at 195 k-points, spin-polarised): 81 min on 16 vCPUs (AMD EPYC).", "Together these used 205 vCPU-hours."]}}